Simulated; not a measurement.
{"formula": "Na2MnGe2Se6", "space_group": "I4/mcm", "property": "magnetic ground state among collinear orders", "method": {"name": "r²SCAN+rVV10", "program": "dft", "known_error": "On insulators without a U in our tests, it told rightly whether a magnet has a net moment or is an antiferromagnet in 124 of 135, missed measured ordered moments by 0.4 μB on average, and gave an order to 9 of 22 that really have none. Its competing phases and elements may have used any of our builds. Put on one zero, their energies agreed within 0.13 meV per atom in nine of ten, but about one magnetic run in fifty ended in another state."}, "notes": ["The moments are spins alone, and a site's is that within a sphere whose radius is about 0.4 of its atom's shortest bond.", "Without a U, the gap in r²SCAN+rVV10 of a compound with moments on an open d shell can be several times too narrow."], "caution": "Some of these results are doubtful; see the notes after them.", "values": {"magnetic_order": "antiferromagnetic", "kind_of_order_is_decided_in_this_method": true, "net_moment_μB_per_formula_unit": 0.0, "site_moments_μB": {"Mn": [4.29, -4.29]}, "list_of_orders": [{"order": "the ground state's order (spins opposed in all of the Mn–Mn pairs at 5.48 Å and none at 9.49 Å)", "energy_meV_per_magnetic_atom": -7.3}, {"order": "spins opposed in half of the Mn–Mn pairs at 5.48 Å and half at 9.49 Å", "energy_meV_per_magnetic_atom": -5.9}, {"order": "spins opposed in none of the Mn–Mn pairs at 5.48 Å and all at 9.49 Å", "energy_meV_per_magnetic_atom": -5.3}, {"order": "spins opposed in half of the Mn–Mn pairs at 5.48 Å and all at 9.49 Å", "energy_meV_per_magnetic_atom": -4.5}, {"order": "parallel spins", "energy_meV_per_magnetic_atom": 0}]}, "structure": {"cell": {"a": 7.745, "c": 18.98}, "sites": [["Na", "8f", 0, 0, 0.1116], ["Mn", "4b", 0, 0.5, 0.25], ["Ge", "8g", 0, 0.5, 0.0848], ["Se", "8h", 0.1639, 0.6639, 0], ["Se", "16l", 0.1712, 0.6712, 0.3411]], "relaxed_in": "r²SCAN+rVV10", "starting_structure": "a measured one from the Crystallography Open Database"}, "measured": ["The measured magnetic order is antiferromagnetic, at low temperature (Zhou et al., Journal of Materials Chemistry C, 2016).", "A real order can be non-collinear, or repeat over a longer distance than any of the few arrangements that are calculated."], "ground_state": {"method": "r²SCAN+rVV10", "program": "dft", "energy_above_hull_meV_per_atom": 6}, "notes_on_the_results": {"notes": ["By their coarse meshes of k-points, the list's energies can be several meV off.", "Spins are opposed in all of the Mn–Mn pairs at 5.48 Å and in none at 7.75 Å. The spins form alternating (100) layers, 3.9 Å apart.", "This is the lowest state found from seven collinear starts. The list's distances and energies, per Mn, are from rougher runs with fewer k-points, on the structure relaxed from parallel spins. With the full k-points, and relaxed only where that promised a gain, this state lies 8.1 meV per Mn below parallel spins. Relaxing this order promised next to no gain, so its structure is the one to which the parallel start relaxed. The list leaves out further states, from −4.3 up."]}}